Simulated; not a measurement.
{"formula": "Ti3VIn2", "space_group": "P-3m1", "property": "electric field gradients and quadrupole couplings", "method": {"name": "r²SCAN", "program": "dft", "known_error": "In our tests on 74 crystals, none a known magnet or with a U, 83 quadrupole couplings lay typically 10% from the measured ones, but small ones can be far off, and in four salts with nearly degenerate d orbitals Fe's Mössbauer splittings were mostly 1.6 to 3 times too large."}, "notes": ["The gradients are for atoms at rest. Vzz is the tensor's principal value of largest size. A coupling is the size of eQVzz/h, for the isotope's tabulated quadrupole moment Q (Stone, IAEA, INDC(NDS)-0833, 2021). A site's number counts its element's sites in the structure's order.", "Spin–orbit coupling is left out, which can move the gradients at and beside In. In our tests it moved some heavy elements' by next to nothing, and Bi's in Bi₂Se₃ by over half.", "The gradients are those of the magnetic state, whose order, uneven filling of the orbitals or slight distortion can give a site a gradient or an asymmetry that the structure's symmetry forbids. Where it makes a site's atoms differ, the largest is given. An NQR line leaves out the hyperfine field of that order, which would split it.", "The remaining notes are on the crystal's structure and ground state.", "r²SCAN can give a metal moments that are too large, or that the real one lacks, and can choose the wrong order."], "caution": "Some of these results are doubtful; see the notes after them.", "structure": {"cell": {"a": 4.671, "c": 5.711}, "sites": [["Ti", "1a", 0, 0, 0], ["Ti", "2d", "1/3", "2/3", 0.3137], ["V", "1b", 0, 0, 0.5], ["In", "2d", "1/3", "2/3", 0.8]], "relaxed_in": "r²SCAN", "starting_structure": "a guess, made by putting other elements into a known structure and scaling its cell"}, "values": {"sites": {"Ti1": {"Vzz_1e21_V_per_m2": -2.44, "asymmetry": 0.0, "isotope": "49Ti", "quadrupole_coupling_size_MHz": 14.6, "highest_NQR_line_MHz": 3.13}, "Ti2": {"Vzz_1e21_V_per_m2": 1.55, "asymmetry": 0.0, "isotope": "49Ti", "quadrupole_coupling_size_MHz": 9.24, "highest_NQR_line_MHz": 1.98}, "V": {"Vzz_1e21_V_per_m2": -0.33, "asymmetry": 0.0, "isotope": "51V", "quadrupole_coupling_size_MHz": 0.415, "highest_NQR_line_MHz": 0.089}, "In": {"Vzz_1e21_V_per_m2": 1.38, "asymmetry": 0.0, "Vzz_axis": "along c (towards a neighbouring Ti)", "isotope": "115In", "quadrupole_coupling_size_MHz": 25.8, "highest_NQR_line_MHz": 4.29}}}, "ground_state": {"method": "r²SCAN", "program": "dft", "energy_above_hull_meV_per_atom": 48, "magnetic_order": "ferromagnetic"}, "notes_on_the_results": {"notes": ["By Löwdin's projections, In's p orbital along the axis of Vzz holds 0.92 electrons, and the two across it 0.96 each on average. These counts move charge from anions to cations, so they compare only between sites with like neighbours, and to about 0.03 electron. In our tests an imbalance of under 0.2 electron followed the gradient poorly.", "At Ti1, Ti2 and V, a coarser mesh of k-points may change the gradient by up to a quarter, or by 0.04 × 10²¹ V/m² where it is small."]}, "run_times": {"this_property": ["r²SCAN single point with electric field gradients, 2 runs (6 atoms, spin-polarised): 34 s (2,112 k-points) and 70 s (3,888 k-points) on 16 vCPUs (AMD EPYC).", "r²SCAN single point (6 atoms, 1,152 k-points, spin-polarised): 80 s on 4 vCPUs (AMD EPYC).", "Together these used 33 vCPU-minutes."]}}